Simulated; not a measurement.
{"formula": "MnS2", "space_group": "P6_3mc", "property": "band gap", "method": {"name": "HSE06, without phonons or spin–orbit coupling", "program": "dft", "known_error": "In our tests on 44 magnetic insulators of 3d metals, HSE06 missed the measured gap, mostly an edge of absorption, by 0.7 eV on average, and was usually too wide."}, "notes": ["Whether the gap is direct is judged in the zone of the magnetic cell, which is 4 times as large as the crystal's primitive cell and folds its bands.", "HSE06 can hold up moments and open a false gap in a compound that is really a metal, as many with one d electron or a mixed valence are.", "The remaining notes are on the crystal's structure and ground state.", "r²SCAN+rVV10 can choose the wrong magnetic order, or give one to a crystal that really has none."], "caution": "The crystal's structure or ground state is in some doubt; see the notes after the results.", "structure": {"cell": {"a": 3.333, "c": 11.402}, "sites": [["Mn", "2b", "1/3", "2/3", 0], ["S", "2a", 0, 0, 0.116], ["S", "2b", "1/3", "2/3", 0.3843]], "relaxed_in": "r²SCAN+rVV10", "starting_structure": "a calculated one from the Open Quantum Materials Database"}, "values": {"band_gap_eV": 0.72, "gap_type": "indirect", "least_direct_gap_eV": 0.94}, "measured": ["Measured on MnS2 (Pa-3): band gap 2.0 eV (approximate value quoted from Zhou et al.)."], "ground_state": {"method": "r²SCAN+rVV10", "program": "dft", "energy_above_hull_meV_per_atom": 0, "band_gap_eV": 0.48, "magnetic_order": "antiferromagnetic", "kind_of_order_is_decided_in_this_method": false}, "notes_on_the_results": {"notes": ["The remaining notes are on the crystal's structure and ground state.", "A non-collinear magnetic order, of which none was calculated, is likely to be lower.", "In its magnetic order, a distortion strains the crystal by up to 0.4% and shifts atoms by up to 0.03 Å, which is averaged out in the structure that is given."]}, "run_times": {"this_property": ["HSE06 single point with band energies (24 atoms, 24 k-points, bands at 6 k-points, spin-polarised): 3.6 min on 16 vCPUs (Intel Xeon).", "HSE06 single point with band energies (24 atoms, 24 k-points, bands at 6 k-points, spin-polarised): 2.1 min on 32 vCPUs (Intel Xeon).", "PBEsol+U single point, 6 runs (24 atoms, 6 k-points, spin-polarised): 7 to 10 s each on 4 vCPUs, summing to 49 s.", "PBEsol+U search for the lowest filling of the orbitals (24 atoms, 6 k-points, spin-polarised, light settings): 16 s on 4 vCPUs (AMD EPYC).", "Together these used 2.2 vCPU-hours."]}}